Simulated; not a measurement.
{"formula": "Zn2SnSiAs4", "space_group": "I-4", "property": "Raman spectrum", "method": {"name": "harmonic modes at Γ, from force constants, Born charges and Raman tensors by perturbation theory in r²SCAN, with Placzek's formula for a powder's areas at 532 nm and 300 K, off resonance", "program": "The DFT code, with our own scripts for the modes, their symmetries and their areas", "known_error": "In our tests on 40 insulators, half of 110 measured Raman lines were met within 1.4%, and nine in ten within 7%; the line of largest area was the one that is measured strongest in 8 of 10 crystals (whose spectra we took from memory), and no efficiency was set against a measured one."}, "notes": ["Strongest means of largest area. Widths aren't calculated, and a narrow line may stand taller.", "Only a few kinds of bond are examined in naming a mode's motion, so it may also stretch others.", "The values leave out spin–orbit coupling."], "caution": "Some of these results are doubtful; see the notes after them.", "structure": {"cell": {"a": 5.733, "c": 11.356}, "sites": [["Zn", "2a", 0, 0, 0], ["Zn", "2c", 0, 0.5, 0.25], ["Sn", "2b", 0, 0, 0.5], ["Si", "2d", 0, 0.5, 0.75], ["As", "8g", 0.2297, 0.2454, 0.8672]], "relaxed_in": "r²SCAN", "starting_structure": "a calculated one from the Open Quantum Materials Database"}, "values": {"lines_allowed_by_symmetry": 15, "strongest_line_cm-1": 193, "strongest_line_percent_of_area": 24, "strongest_line_efficiency_1e-9_per_cm_per_sr": 4300, "total_efficiency_1e-9_per_cm_per_sr": 18000, "lines": [{"frequency_cm-1": 73, "symmetry": "E", "area_percent_of_strongest": 47, "kinetic_energy_and_motion": "As 41%, Zn 41%, Sn 15%"}, {"frequency_cm-1": 89, "symmetry": "B", "area_percent_of_strongest": 9, "kinetic_energy_and_motion": "Sn 35%, Zn 35%, As 30%"}, {"frequency_cm-1": 108, "symmetry": "B", "area_percent_of_strongest": 11, "kinetic_energy_and_motion": "Zn 56%, As 34%"}, {"frequency_cm-1": 109, "symmetry": "E", "area_percent_of_strongest": 33, "kinetic_energy_and_motion": "As 44%, Zn 28%, Sn 22%"}, {"frequency_cm-1": 185, "symmetry": "E", "area_percent_of_strongest": 10, "kinetic_energy_and_motion": "Zn 63%, As 23%; stretches Zn–As"}, {"frequency_cm-1": 190, "symmetry": "A", "area_percent_of_strongest": 71, "kinetic_energy_and_motion": "As 100%"}, {"frequency_cm-1": 193, "symmetry": "A", "area_percent_of_strongest": 100, "kinetic_energy_and_motion": "As 100%"}, {"frequency_cm-1": 214, "symmetry": "A", "area_percent_of_strongest": 5, "kinetic_energy_and_motion": "As 100%"}, {"frequency_cm-1": 215, "symmetry": "B", "area_percent_of_strongest": 12, "kinetic_energy_and_motion": "As 36%, Zn 35%, Sn 25%"}, {"frequency_cm-1": 222, "symmetry": "E", "area_percent_of_strongest": 6, "kinetic_energy_and_motion": "As 60%, Zn 33%; stretches Zn–As"}, {"frequency_cm-1": 228, "symmetry": "B", "area_percent_of_strongest": 25, "kinetic_energy_and_motion": "As 63%, Zn 27%; stretches Zn–As"}, {"frequency_cm-1": 234, "symmetry": "E", "area_percent_of_strongest": 45, "kinetic_energy_and_motion": "As 62%, Sn 25%"}, {"frequency_cm-1": 250, "symmetry": "B", "area_percent_of_strongest": 15, "kinetic_energy_and_motion": "As 69%, Zn 23%; stretches Zn–As"}, {"frequency_cm-1": 372, "symmetry": "B", "area_percent_of_strongest": 15, "kinetic_energy_and_motion": "Si 82%, As 17%; stretches Si–As"}, {"frequency_cm-1": 376, "symmetry": "E", "area_percent_of_strongest": 18, "kinetic_energy_and_motion": "Si 82%, As 18%; stretches Si–As"}], "optical_modes_by_where_symmetry_allows_them": {"Raman": "3A", "Raman and infrared": "6B + 6E"}, "mean_electronic_permittivity": 12.09}, "ground_state": {"method": "r²SCAN", "program": "dft", "energy_above_hull_meV_per_atom": 7, "magnetic_order": "none"}, "notes_on_the_results": {"notes": ["The line at 190 cm⁻¹ is 71% as strong as the strongest, so the calculation's error could make them change places.", "In the vibration at 193 cm⁻¹, with the largest move of an atom taken as 0.1 Å, the first-order changes of length include +0.05 Å for Si–As (2.37 Å long), −0.09 to −0.01 Å for Zn–As (2.45 to 2.48 Å long, and changing most at 2.48) and +0.05 Å for Sn–As (2.61 Å long).", "For the three strongest lines, the sites with at least 15% of the kinetic energy are: As (100%) in the A line at 193 cm⁻¹; As (100%) in the A line at 190 cm⁻¹; As (41%), Zn2 (29%) and Sn (15%) in the E line at 73 cm⁻¹. An element's sites are numbered in the structure's order.", "With a least direct gap of only 0.98 eV in r²SCAN, the Raman strengths are rough, and in our test a gap of 1.2 eV gave ZnO the wrong strongest line. They grow fast as a gap narrows, so any error in the gap shows in them, and a laser of 2.33 eV that is near the real gap, or above it, gives other strengths, by resonance.", "Polar modes are given at their transverse frequencies, with only the Raman area that is scattered within about 15 cm⁻¹ of those. Their longitudinal and oblique waves scatter at other frequencies, up to 384 cm⁻¹, and are left out of the lines, the total and the shares.", "A separate calculation of its harmonic spectrum, by frozen waves, found no imaginary mode at its own wavevectors.", "The remaining notes are on the crystal's structure and ground state.", "At its size, the gap in r²SCAN is typically 20 to 40% too narrow, by our tests, and can be under half the real one."]}, "run_times": {"this_property": ["r²SCAN DFPT Γ-point phonons, permittivity and Born charges with their ground state (8 atoms, 128 k-points, further k-points of its own for the field's response): 63 s on 16 vCPUs (AMD EPYC).", "r²SCAN DFPT Raman tensors and χ⁽²⁾ with their ground state (8 atoms, 4×4×4 k-mesh, 9×9×9 k-mesh for the density and further k-points of its own for the field's response): 18 min on 16 vCPUs (AMD EPYC).", "Together these used 5.2 vCPU-hours."]}}